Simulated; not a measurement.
{"formula": "Y5ZrBi6", "space_group": "C2/m", "property": "relaxed structure and formation energy", "method": {"name": "r²SCAN+rVV10", "program": "dft"}, "notes": ["A learned potential took the relaxation's first steps, and DFT finished it. No distortion of lower symmetry was looked for, except any that an order of spins or orbitals brings, so the crystal may be unstable against one.", "The values with spin–orbit coupling rest on a further run, with no atom moved. All the others leave it out. In our tests on four compounds of Pb, formation energies lay 0.12 eV per atom below measured enthalpies on average without the coupling, and 0.03 below with it.", "The hull is built from a list of measured and predicted phases of these elements, in the same method. Most of those were relaxed by a learned potential and then loosely by DFT, which in a few left the potential's cell as it was.", "In our tests the cohesive energies of 22 transition metals missed by 0.4 eV per atom on average, and a compound carries its elements' errors in proportion.", "Without spin–orbit coupling, which lowers free atoms of Tl, Pb, Bi and Po, the cohesive energy is too high.", "The states at the Fermi level are averaged over about 0.1 eV.", "A label such as Y1 counts that element's sites, in the structure's order.", "The formation energy is relative to hcp Y (ferromagnetic in r²SCAN+rVV10, unlike the real metal; the moments lower that metal by about 40 meV per Y atom), ω-Zr (lower in r²SCAN+rVV10 than its usual form) and rhombohedral Bi.", "Our list of phases has no other structure of this formula, so none was compared."], "structure": {"cell": {"a": 7.621, "b": 13.21, "c": 7.627, "beta": 109.47}, "sites": [["Y", "2a", 0, 0, 0], ["Y", "4g", 0, 0.3296, 0], ["Y", "4h", 0, 0.1654, 0.5], ["Zr", "2d", 0, 0.5, 0.5], ["Bi", "4i", 0.2582, 0, 0.7478], ["Bi", "8j", 0.2436, 0.3372, 0.7439]], "relaxed_in": "r²SCAN+rVV10", "before_relaxation": {"source": "a calculated one from the Alexandria database", "space_group": "C2/m", "cell": {"a": 7.688, "b": 13.315, "c": 7.683, "beta": 109.54}, "sites": [["Y", "2a", 0, 0, 0], ["Y", "4g", 0, 0.329, 0], ["Y", "4h", 0, 0.165, 0.5], ["Zr", "2d", 0, 0.5, 0.5], ["Bi", "4i", 0.2589, 0, 0.7484], ["Bi", "8j", 0.2432, 0.3373, 0.7435]]}}, "values": {"formation_energy_eV_per_atom": -1.001, "energy_above_hull_meV_per_atom": 35, "cohesive_energy_eV_per_atom": 4.58, "band_gap_eV": 0.0, "states_at_fermi_level_per_eV_per_atom": 0.26, "unenhanced_sommerfeld_coefficient_mJ_per_K2_per_mol_of_atoms": 0.61, "density_g_per_cm3": 8.21, "volume_Å3_per_atom": 30.16, "magnetic_order": "none", "formation_energy_with_spin_orbit_eV_per_atom": -0.98, "band_gap_with_spin_orbit_eV": 0.0, "states_at_fermi_level_with_spin_orbit_per_eV_per_atom": 0.3, "dimensions_of_bonding": 3, "is_polar": false, "nearest_neighbours_Å": {"Zr–Bi": 3.04, "Y–Bi": 3.11}, "neighbours": {"Y1": "6 Bi (4 at 3.12 and 2 at 3.18 Å) [octahedron]", "Y2": "6 Bi (2 at 3.11, 2 at 3.13 and 2 at 3.15 Å) [octahedron]", "Y3": "6 Bi (2 at 3.11 and 4 at 3.12 Å) [octahedron]", "Zr": "6 Bi (4 at 3.04 and 2 at 3.05 Å) [octahedron]", "Bi1": "1 Zr at 3.05 Å and 5 Y (2 at 3.12, 2 at 3.13 and 1 at 3.18 Å)", "Bi2": "1 Zr at 3.04 Å and 5 Y (2 at 3.11, 2 at 3.12 and 1 at 3.15 Å)"}, "lowest_mixture_of_other_formulas": [{"formula": "YBi", "space_group": "Fm-3m", "share_of_atoms": 0.833, "formation_energy_eV_per_atom": -1.141, "structure_is_from": "the Materials Project"}, {"formula": "ZrBi", "space_group": "Cmcm", "share_of_atoms": 0.167, "formation_energy_eV_per_atom": -0.51, "structure_is_from": "the Materials Project"}], "energy_above_that_mixture_meV_per_atom": 35}, "notes_on_the_results": {"notes": ["No lower state came from starting with parallel or opposed spins."], "on_the_method": {"known_error": "On compounds with a large volume per atom in our tests, it missed measured formation enthalpies by 0.06 eV per atom and volumes by 1.7% on average. Its competing phases and elements may have used any of our builds. Put on one zero, their energies agreed within 0.13 meV per atom in nine of ten, but about one magnetic run in fifty ended in another state."}}, "run_times": {"relaxation_and_ground_state": ["The learned potential PET-MAD, first guess at the structure, which DFT may not use (12 atoms): 16 s on 4 vCPUs (Intel Xeon).", "r²SCAN+rVV10 single point (12 atoms, 3×3×3 k-mesh, spin-polarised): 24 s on 4 vCPUs (Intel Xeon).", "r²SCAN+rVV10 single point, 11 runs: from 8 s (12 atoms, 96 k-points, light settings) to 60 s (24 atoms, 64 k-points, spin-polarised, light settings) on 16 vCPUs, summing to 4.0 min.", "r²SCAN+rVV10 relaxation (12 atoms, 5×5×5 k-mesh, 5 steps): 24 s on 16 vCPUs (Intel Xeon).", "r²SCAN+rVV10 single point with band energies (12 atoms, 5×5×5 k-mesh, bands at 189 k-points): 46 s on 16 vCPUs (Intel Xeon).", "r²SCAN+rVV10 single point with density of states (12 atoms, 4×4×4 k-mesh, 8×8×8 k-mesh for the density of states): 16 s on 16 vCPUs (Intel Xeon).", "r²SCAN+rVV10+SOC single point with density of states (12 atoms, 4×4×4 k-mesh, 8×8×8 k-mesh for the density of states): 62 s on 16 vCPUs (Intel Xeon).", "Together these used 1.8 vCPU-hours."]}}